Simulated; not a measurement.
{"formula": "Ni7RhPt2", "space_group": "P-1", "property": "orbital make-up of the electronic states", "method": {"name": "r²SCAN, with Löwdin's projections of the states", "program": "our DFT code", "known_error": "In our tests on 61 crystals, our DFT code and VASP agreed within 0.05 eV on a centre and 1 point on a share nine times in ten, but another choice of orbitals often changes a share by 10 to 60% of itself, and typically moves a centre by 0.1 eV, or by 0.3 for an early metal's d and 0.7 for a metal's p."}, "notes": ["Our DFT code projects the states on free atoms' orbitals, made orthogonal by Löwdin's method, and our own script averages over energy, so counts and shares are approximate.", "A shell's centre is the mean energy of the middle 80% of its filled states, over all its element's atoms, and its marks are the means around their 10% and 90% points. Its count includes its share of the bonds, so a formally empty shell has one too.", "Energies are from the Fermi level, and states are counted down to −12 eV. A shell may have gaps between its marks, so its centre is a mean and needn't be a level. Weight in a distant band can pull a mark far out, and the centre too.", "Densities of states are of both spins, and are converged to about 5%, except beside narrow peaks and in dips. Those at the Fermi level are averaged over about 0.1 eV, so beside a steep edge they take in its tail.", "The rest of the states lies in shells that aren't named, such as most elements' outer s, or in no orbital, as between the atoms. Most metals' empty p shells aren't projected on, so their neighbours' counts and shares take in part of that weight.", "These states are calculated without spin–orbit coupling, which would split Pt 5d.", "The remaining notes are on the crystal's structure and ground state.", "r²SCAN can give a metal moments that are too large, or that the real one lacks, and can choose the wrong order."], "values": {"filled_shells": {"Ni 3d": {"electrons_per_atom": 8.8, "centre_eV": -2.17, "lower_mark_eV": -4.3, "upper_mark_eV": -0.7}, "Rh 4d": {"electrons_per_atom": 8.3, "centre_eV": -3.01, "lower_mark_eV": -5.8, "upper_mark_eV": -0.7}, "Pt 5d": {"electrons_per_atom": 9.0, "centre_eV": -4.05, "lower_mark_eV": -6.0, "upper_mark_eV": -1.1}}, "states_at_the_fermi_level_per_eV_per_atom": 0.92, "mean_states_per_eV_per_atom_in_ranges_from_the_fermi_level": {"−1.5 to 0 eV": 1.73, "−0.3 to 0 eV": 1.07, "0 to 0.3 eV": 0.8, "0 to 1.5 eV": 0.68}, "shares_at_the_fermi_level_percent": {"Ni 3d": 73, "Pt 5d": 11, "Rh 4d": 9, "the rest": 7}, "states_at_the_fermi_level_per_eV_per_atom_of_its_element": {"Ni 3d": 0.96, "Rh 4d": 0.81, "Pt 5d": 0.5}}, "structure": {"cell": {"a": 4.426, "b": 4.499, "c": 6.8, "alpha": 103.05, "beta": 108.51, "gamma": 99.57}, "sites": [["Ni", "1a", 0, 0, 0], ["Ni", "2i", 0.1953, 0.5877, 0.1924], ["Ni", "2i", 0.4001, 0.2042, 0.3966], ["Ni", "2i", 0.4014, 0.703, 0.9016], ["Rh", "1g", 0, 0.5, 0.5], ["Pt", "2i", 0.212, 0.1083, 0.7119]], "relaxed_in": "r²SCAN", "starting_structure": "a calculated one from the Alexandria database"}, "ground_state": {"method": "r²SCAN", "program": "our DFT code", "energy_above_hull_meV_per_atom": 23, "magnetic_order": "ferromagnetic"}, "notes_on_the_results": {"notes": ["Within 1.5 eV of the Fermi level the density of states, per eV and atom and averaged over about 0.1 eV, is highest (2.44) at −1.20 eV. Within 1.5 eV of the Fermi level it is lowest (0.31) at the upper end of that range."]}, "run_times": {"this_property": ["Our DFT code, r²SCAN single point with density of states (10 atoms, 486 k-points, 2,816-point k-mesh for the density of states, spin-polarised): 4.6 min on 16 vCPUs (AMD EPYC)."]}}